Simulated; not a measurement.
{"formula": "RbDyO2", "space_group": "R-3m", "property": "point defect", "of": {"defect": "Dy on Rb's site"}, "method": {"name": "r²SCAN supercell at one k-point, searched from several starting structures in PBEsol, corrected for its size, and set against HSE06's band edges, with the 4f electrons of Dy held in the core, as many as Dy³⁺ has", "program": "VASP 6.6.1, with our DFT code for the band edges and the permittivity, and pydefect 0.10.1 for the correction", "known_error": "This sort of defect wasn't checked systematically, but donors' levels deeper than 0.1 eV were 0.4 eV from measured ones on average, and anion vacancies' 0.6 eV; any level at which the 4f shell of Dy gains or loses an electron is missing, and so is any charge that needs one; formation energies were 0.5 eV off for Schottky and Frenkel pairs, nearly all in halides, and a like calculation of neutral oxygen vacancies was 0.8 eV off."}, "notes": ["Charges from +2 to −2 were calculated, in a supercell of 48 atoms whose images lie 9.7 Å apart. There, at one mean-value k-point, away from Γ, VASP relaxed 26 defect structures with PBEsol, and then, with r²SCAN, the best at each charge that the defect held. A relaxation stops, often at its first step in the second functional, once it is predicted to gain under 4 meV more in the first or 8 meV in the second, and that gain is counted. One that runs out of steps may have up to 50 meV left. The size correction (after Kumagai and Oba) uses a static permittivity of 10.0 to 17.0 by axis.", "Aligned by the mean electrostatic potential, HSE06's valence-band top lies 0.72 eV below r²SCAN's, and its conduction-band bottom 0.27 eV above r²SCAN's, whose gap is 4.08 eV with the supercell's settings. The 4f electrons of Dy are held in the core, so any band edge, level or trapping that they would bring is left out. Unless it is said below, a deep level stays put while those edges move, so its depth changes by that edge's shift.", "Each charge's spin was chosen at a k-point that splits degenerate levels, and in PBEsol unless another came close there, so a higher one may be the true one. Only the nearest neighbours are listed, so longer bonds may be left out. HSE06 often makes so wide a gap too narrow, by a few tenths of an eV or, in the widest, by over 2 eV, so levels may lie further from one edge or both than is given, and one just inside the true gap may be missed. The edges' error also passes into the formation energies of charged states, and of those with a shallow or localised carrier.", "The remaining notes are on the crystal's structure and ground state.", "Dy is calculated as trivalent, with its 4f electrons held in the core, so their moment and levels are left out. Its PAW file is pslibrary's, regenerated with an added f projector that was set by agreement with VASP.", "The gap in r²SCAN is usually too narrow, but the 4f levels that are left out, above all Pr's and Tb's, can really lie inside a wide gap, and make the real one narrower still."], "caution": "Some of these results are doubtful; see the notes after them.", "structure": {"cell": {"a": 3.478, "c": 19.527}, "sites": [["Rb", "3a", 0, 0, 0], ["Dy", "3b", 0, 0, 0.5], ["O", "6c", 0, 0, 0.2253]], "relaxed_in": "r²SCAN", "starting_structure": "a measured one from the Crystallography Open Database"}, "values": {"host_band_gap_eV": 5.08, "stable_charges": [2, 1, -1], "further_charges_may_be_stable": true, "transition_levels": [{"charges": "+2/+1", "above_valence_band_eV": 4.33, "below_conduction_band_eV": 0.75, "kind": "electron localised at the defect"}, {"charges": "+1/-1", "above_valence_band_eV": null, "below_conduction_band_eV": null}], "formation_energy_with_fermi_level_at_valence_band_top_eV": {"+2": -4.21, "+1": 0.12, "0": 5.18, "-1": 10.09}, "formation_energy_with_fermi_level_in_mid_gap_eV": 0.87, "growth_for_these_energies": {"favours_the_defect": "most", "chemical_potentials_from_elements_at_0_K_eV": {"Dy": -3.4, "Rb": 0.0}, "in_equilibrium_with": ["elemental Rb", "solid Dy₂O₃ from the Materials Project"]}, "opposite_growth": {"chemical_potentials_from_elements_at_0_K_eV": {"Dy": -8.3, "Rb": -0.9}, "in_equilibrium_with": ["solid Rb₂O₂ from the Materials Project"], "adds_to_formation_energy_eV": 4.0}, "unpaired_electrons_outside_4f_shells": {"+2": 0, "+1": 1, "-1": 3}, "capture_of_a_carrier": {"charge_before": 1, "captures": "hole", "zero_phonon_line_eV": 4.33, "relaxation_energy_eV": 1.26, "mean_phonon_energy_meV": 40, "huang_rhys_factor": 31.9, "classical_barrier_to_nonradiative_capture_eV": 1.86, "emission_peak_if_radiative_eV": 3.07, "emission_width_at_300_K_eV": 0.66}}, "ground_state": {"method": "r²SCAN", "program": "our DFT code", "energy_above_hull_meV_per_atom": 0, "magnetic_order_without_4f_moments": "none"}, "notes_on_the_results": {"notes": ["At the level (+2/+1) the electron is localised on a single Dy (one with 6 O neighbours). Its energy is taken from the orbital that it fills, in the distorted cell with that orbital empty, since r²SCAN would spread it out, and moves with the conduction-band bottom from r²SCAN to HSE06. The level (+1/−1) isn't settled, since if the localised electron comes out too deep, it comes out too near the conduction band. The crossing (+2/−1) doesn't depend on that, and lies 4.76 eV above the valence-band top.", "At a charge of +2, it has 5 O at 2.18 to 3.07 Å and 4 Rb at 3.56 Å, where Rb had 6 O at 2.91 Å and 6 Rb at 3.48 Å (of which 2 Rb are now 3.71 Å away and 1 O is now 3.13 Å away), and lies 0.4 Å off the site. At a charge of −1, with three unpaired electrons and 52% of the atoms' spin on one Dy, it has 6 O at 2.79 to 2.87 Å and 6 Rb at 3.48 to 3.51 Å, where Rb had 6 O at 2.91 Å and 6 Rb at 3.48 Å. At a charge of +1 the defect has the localised electron. 56% of its orbital is on one Dy. The Dy's 6 bonds to O, of 2.18 to 3.13 Å, change by between −0.09 and +0.64 Å. The Dy moves 0.26 Å relative to those neighbours.", "At a charge of +1 the defect can capture a hole from the valence-band top, which frees 4.33 eV. The atoms then move, by 4.0 amu^½ Å in mass-weighted distance, and give 1.26 eV to phonons, so the emission peaks at 3.07 eV. Of that relaxation, 0.52 eV is the correction for the cell's size, mostly for the ions' polarisation beyond it. The motion and its forces are only those within the cell. By the forces that set off that motion, the phonons' mean energy is 40 meV, and so the Huang–Rhys factor is 32. That makes the band 0.53 eV wide at half its height in the cold, and 0.66 eV at 300 K. The two states' parabolas cross 1.9 eV up, which is the classical barrier to capture without light. Any error in HSE06's gap passes into these energies. Stiff modes rule the phonons' mean energy, so the Huang–Rhys factor is a lower bound. This isn't the light of a transition within Dy's own d or f shells, which wasn't calculated. The hole is taken from its band's edge, though by this method it first traps itself in this crystal, by 0.49 eV, which would lower the zero-phonon line by as much. In our tests in GaN, this method's emission peaks were 0.15 to 0.9 eV too low.", "These numbers aren't settled, and are only for information. Counted from the valence-band top, the runs put the level (+1/−1) at 4.98 eV.", "O₂ is taken as no richer than at 1000 K and 1 bar, and all else is at 0 K. With the Fermi level less than 2.10 eV above the valence-band top its energy is below zero, so it would form until it had pushed the Fermi level back.", "Another form of this crystal is 2 meV per atom lower, so this one may be unstable to a distortion that this supercell can't hold."]}, "run_times": {"this_property": ["Our DFT code, r²SCAN single point (4 atoms, 196 k-points): 5 s on 4 vCPUs (AMD EPYC).", "Our DFT code, HSE06 single point with band energies (4 atoms, 81 k-points, bands at 2 k-points): 19 s on 16 vCPUs (AMD EPYC).", "Our DFT code, r²SCAN single point with band energies (4 atoms, 432 k-points, bands at 4 k-points): 7 s on 4 vCPUs (AMD EPYC).", "Our DFT code, r²SCAN DFPT Γ-point phonons, permittivity and Born charges with their ground state (4 atoms, 196 k-points, 256-point k-mesh for the field's response in a reduced basis, 672-point k-mesh for the sum of the electric susceptibility): 99 s on 4 vCPUs (Intel Xeon 6975P-C).", "pydefect, finite-size charge corrections, 31 runs: 2 to 5 s each on 4 vCPUs (AMD EPYC), summing to 85 s.", "Its runs, timed or not, include those on the perfect crystal, and any on an element, but not those behind its hull of competing phases."]}}